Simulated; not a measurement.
{"formula": "HgTe", "space_group": "F-43m", "property": "the elastic constants, and the bulk, shear and Young's moduli", "method": {"name": "small strains, starting from the crystal as relaxed in BLYP", "program": "our DFT code", "run_in": "BLYP", "as_run": ["Our DFT code strained the relaxed crystal, in BLYP."], "in_general": "The cell is strained slightly along each independent direction, its atoms are relaxed, and the elastic constants are read from the stresses, in the ground state's own method and magnetic order. The moduli are Hill's means for a dense polycrystal at 0 K. They say how a perfect crystal gives at first, and nothing of when it yields or breaks. Our DFT code, VASP or ABINIT gives the forces and stresses, and our own scripts fit the constants to them. Outside our DFT code they also relax the atoms, and they correct VASP's stress for its cutoff."}, "notes": ["Our DFT code strained the relaxed crystal, in BLYP."], "structure": {"cell": {"a": 6.834}, "sites": [["Hg", "4a", 0, 0, 0], ["Te", "4c", 0.25, 0.25, 0.25]], "relaxed_in": "BLYP", "starting_structure": "a measured one from the Crystallography Open Database"}, "values": {"bulk_modulus_in_GPa": 26, "shear_modulus_in_GPa": 12, "Young's_modulus_in_GPa": 31}, "notes_on_the_results": {"notes": ["Elastic constants in GPa (atoms relaxed under strains of about 2%): C₁₁ = 35.3, C₁₂ = 21.8, C₄₄ = 16.9.", "A polycrystal, by Hill's mean: bulk modulus 26.3 GPa, shear modulus 11.7 GPa, Young's modulus 30.6 GPa, Poisson's ratio 0.31."]}, "run_times": {"this_calculation": ["Our DFT code, BLYP relaxation in a fixed cell for the elastic constants, 2 runs (2 atoms, 17×17×17 k-mesh, 3 steps): 50 to 55 s each on 16 vCPUs (Intel Xeon)."]}}